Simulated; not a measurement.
{"material": "amorphous Ti₆₇Zr₂₀Ta₁₃ oxide", "nominal_atomic_percent": {"O": 67.37, "Ta": 4.24, "Ti": 21.86, "Zr": 6.53}, "how_its_cells_were_made": "The learned potential PET-MAD-S 1.6 cooled 6 melts of about 100 atoms (starting temperature 3000 to 3400 K) at 67 to 74 K/ps, with its pressure corrected to DFT's, to 45% of their starting temperature, and then to 300 K in a few ps. VASP, in r²SCAN+rVV10 without spin, then relaxed each glass's atoms and volume at 0 K. Springs kept the hot anions from pairing. So fast a quench leaves more disorder than a real glass has, and the composition may really crystallise or unmix.", "cell": "Number 5 of 6. One cell's values scatter about the glass's.", "atoms_in_the_cell": {"O": 66, "Ta": 4, "Ti": 22, "Zr": 6}, "structure": {"method": "A learned potential's quench, last relaxed in r²SCAN+rVV10 by our DFT code.", "cubic_cell_side_angstrom": 10.553, "positions_angstrom": {"O": [[4.73, 7.69, 3.51], [0.46, 4.82, 2.12], [3.61, 10.21, 6.46], [4.34, 9.02, 1.34], [3.04, 3.04, 2.18], [1.05, 10.31, 1.07], [7.22, 7.01, 6.12], [2.22, 8.15, 0.07], [8.05, 9.6, 2.38], [4.27, 9.69, 9.39], [1.1, 6.65, 5.09], [1.07, 7.39, 2.45], [6.46, 10.22, 0.34], [9.14, 8.8, 7.67], [0.17, 4.41, 7.78], [5.8, 1.86, 9.83], [5.92, 5.8, 8.73], [9.07, 1.57, 4.11], [8.08, 1.0, 8.5], [1.0, 9.32, 5.82], [6.64, 7.59, 1.5], [10.39, 9.74, 3.3], [4.95, 0.87, 1.86], [9.11, 6.72, 2.9], [1.08, 5.89, 10.35], [2.23, 8.73, 8.22], [2.9, 0.99, 0.06], [9.34, 8.18, 4.99], [1.18, 4.02, 5.08], [5.81, 1.52, 6.67], [5.91, 9.28, 7.18], [4.04, 2.68, 4.94], [8.45, 4.07, 2.92], [8.56, 6.01, 8.32], [6.87, 6.08, 3.79], [1.22, 1.17, 5.45], [4.27, 3.88, 10.48], [9.39, 2.64, 6.45], [0.55, 7.09, 7.78], [4.67, 3.82, 7.77], [8.13, 3.14, 10.1], [4.47, 10.55, 4.28], [0.45, 2.43, 0.57], [9.84, 8.05, 0.51], [6.99, 3.17, 5.18], [0.66, 10.34, 8.86], [2.52, 0.85, 3.21], [6.37, 4.87, 1.0], [0.68, 2.53, 3.1], [5.17, 5.23, 5.74], [3.12, 5.42, 2.87], [7.78, 0.17, 6.03], [3.98, 7.16, 8.86], [2.42, 8.84, 3.87], [7.99, 1.92, 1.62], [6.59, 8.92, 4.55], [7.29, 3.56, 7.7], [6.95, 8.13, 9.34], [8.94, 5.48, 0.7], [9.23, 0.13, 0.16], [4.35, 7.4, 6.38], [4.26, 6.39, 0.91], [5.56, 3.23, 2.8], [2.56, 5.55, 7.59], [9.43, 5.36, 5.78], [6.67, 0.76, 3.77]], "Ta": [[1.99, 6.88, 9.02], [7.71, 1.11, 10.34], [4.49, 4.52, 1.6], [7.38, 2.57, 3.42]], "Ti": [[1.64, 1.5, 1.51], [2.04, 9.92, 9.95], [5.29, 3.32, 6.07], [4.77, 0.57, 0.04], [0.37, 9.06, 7.53], [8.52, 6.56, 4.72], [7.55, 6.11, 1.98], [0.65, 8.16, 4.2], [2.51, 10.39, 4.88], [10.49, 6.47, 1.16], [1.69, 4.16, 3.22], [0.98, 5.4, 6.46], [4.14, 8.9, 7.57], [4.52, 5.7, 7.51], [5.62, 7.06, 4.98], [0.08, 2.36, 4.94], [5.82, 10.44, 5.76], [8.97, 4.51, 7.39], [4.17, 1.73, 3.32], [7.8, 7.6, 7.88], [9.79, 9.56, 1.46], [7.8, 1.81, 6.93]], "Zr": [[3.1, 7.55, 2.23], [6.21, 3.96, 9.5], [5.92, 9.54, 2.63], [9.41, 3.51, 1.17], [8.57, 10.05, 4.27], [5.33, 7.88, 10.39]]}}, "density": {"method": "The volume that VASP's r²SCAN+rVV10 gave after the learned potential's quench.", "known_error": "It was 4% from the measured density (root mean square) in 45 oxide glasses and dense films.", "g_per_cm3": 4.78}, "thermal_conductivity": {"method": "Calculated by the harmonic theory of Allen and Feldman, in r²SCAN+rVV10 without spin, by our plane-wave PAW DFT code. That relaxed the cell's atoms again at its volume, to 0.003 eV/Å, and found its force constants by perturbation theory, at 500 eV and Γ. They were interpolated to 4×4×4 wavevectors, with the long-ranged forces of the Born charges. A mode's diffusivity sums its couplings to the others by the heat flux, and we gave that sum's delta function a Gaussian's standard deviation of 1.3 meV, which is four spacings of the lower half of the modes. The modes have Bose–Einstein statistics, and the structure is frozen at every temperature. Anharmonicity, the long free paths of sound waves, any electrons' heat and a film's interfaces are left out.", "known_error": "It usually reads low, and it failed its check on films. For about 55 bulk oxide glasses at room temperature, it gave a median 0.8 of the measured value, and 0.65 to 1.1 for eight in ten. About a quarter of those were measured as diffusivities, which we multiplied by our own heat capacities. For 19 oxide and nitride films the median was 0.8 too, but that range was 0.5 to 1.6, and it predicted the changes between one laboratory's films no better than assuming none. In–Zn and In–Ga–Zn oxides read 0.45 to 0.75, and no oxide of Hf or Zr could be checked. Other temperatures are nearly unchecked, and the cold values can be much lower still, as Si₃N₄'s was at 100 K.", "at_300_k_w_per_m_k": 1.01, "along_x_y_and_z_at_300_k_w_per_m_k": [0.971, 1.02, 1.03], "by_temperature_w_per_m_k": {"100 K": 0.451, "150 K": 0.658, "200 K": 0.813, "250 K": 0.925, "300 K": 1.01, "400 K": 1.11, "500 K": 1.17, "600 K": 1.2}}, "dielectric_response": {"method": "Perturbation theory in r²SCAN+rVV10 by our DFT code, on a shifted 2×2×2 mesh, with the ions' part from the harmonic modes at Γ. One soft mode can dominate that part in a cell.", "known_error": "These weren't themselves checked against measurements. In 356 oxide cells both constants were a median 2% above those of a method in VASP, whose static constant erred by about 25% against measured oxides. That one was 1.6 to 1.8 times too high for five of nine films with much La or Zr, and only 0.4 to 0.6 of the four highest measured constants, those of Nb₂O₅, SrTa₂O₆, LaLuO₃ and a bismuth borate.", "electronic_dielectric_constant": 5.12, "static_dielectric_constant": 25.0, "mean_born_charges_e": {"O": -2.58, "Ta": 6.13, "Ti": 5.13, "Zr": 5.43}}, "run_times": ["r²SCAN+rVV10 relaxation, perturbation theory with a field and Allen–Feldman sums in our DFT code (98 atoms): 577 s on 16 vCPUs (AMD EPYC)."]}